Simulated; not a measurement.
{"formula": "V3O2(BO3)", "space_group": "P2_12_12", "property": "band gap", "method": {"name": "HSE06, without phonons or spin–orbit coupling", "program": "dft", "known_error": "In our tests on seven magnetic oxides of Ti or V, HSE06's gap was 0.9 to 2.2 eV wider than the measured one."}, "notes": ["Whether the gap is direct is judged in the zone of the magnetic cell, which is twice as large as the crystal's primitive cell and folds its bands.", "HSE06 can hold up moments and open a false gap in a compound that is really a metal, as many with one d electron or a mixed valence are.", "The remaining notes are on the crystal's structure and ground state.", "r²SCAN+U can choose the wrong magnetic order, or give one to a crystal that really has none."], "values": {"band_gap_eV": 1.24, "gap_type": "indirect", "least_direct_gap_eV": 1.27, "sizes_of_the_largest_moments_within_atomic_spheres_μB": {"V": 2.15}}, "structure": {"cell": {"a": 9.474, "b": 12.498, "c": 3.005}, "sites": [["V", "2a", 0, 0, 0.0171], ["V", "2b", 0, 0.5, 0.46], ["V", "4c", 0.0012, 0.7806, 0.4871], ["V", "4c", 0.2432, 0.6119, 0.986], ["B", "4c", 0.2259, 0.3601, 0.9882], ["O", "4c", 0.114, 0.641, 0.4892], ["O", "4c", 0.115, 0.0755, 0.5171], ["O", "4c", 0.1286, 0.8598, 0.991], ["O", "4c", 0.1534, 0.4557, 0.965], ["O", "4c", 0.1536, 0.2642, 0.9901]], "relaxed_in": "r²SCAN+U (U = 1 eV on V)", "starting_structure": "a calculated one from the Materials Project"}, "ground_state": {"method": "r²SCAN+U", "program": "dft", "energy_above_hull_meV_per_atom": 0, "band_gap_eV": 0.31, "magnetic_order": "antiferromagnetic"}, "notes_on_the_results": {"notes": ["The remaining notes are on the crystal's structure and ground state.", "The crystal's relaxation began in space group Pbam with 36 atoms in the primitive cell, and didn't keep that symmetry."]}, "run_times": {"this_property": ["HSE06 single point with band energies (72 atoms, 8 k-points, bands at 5 k-points, spin-polarised): 2.5 min on 32 vCPUs (AMD EPYC)."]}}